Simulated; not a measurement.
{"formula": "V9O22", "space_group": "P2_1", "property": "band gap", "method": {"name": "HSE06, without phonons or spin–orbit coupling", "program": "dft", "known_error": "In our tests on seven magnetic oxides of Ti or V, HSE06's gap was 0.9 to 2.2 eV wider than the measured one."}, "notes": ["The least direct gap is taken within one spin.", "HSE06's band edges were sought on its k-mesh, at points where the ground state's bands lie at or near their edges, and where its own levels pointed to a narrower gap. So a place that symmetry doesn't fix is usually taken from those bands, and is only rough.", "HSE06 can hold up moments and open a false gap in a compound that is really a metal, as many with one d electron or a mixed valence are.", "Coordinates of k are in the reciprocal axes of the conventional cell.", "The remaining notes are on the crystal's structure and ground state.", "r²SCAN+U can choose the wrong magnetic order, or give one to a crystal that really has none.", "A U can give moments to a compound with one d electron that really has none, as it does the metal SrVO₃, and VO₂, whose ions really pair."], "caution": "The crystal's structure or ground state is in some doubt; see the notes after the results.", "values": {"band_gap_eV": 1.95, "gap_type": "indirect, but nearly direct", "valence_top_at": "near k = (0.5, 0.37, −0.5)", "conduction_bottom_at": "zone-boundary point k = (0, 0, 0.5)", "least_direct_gap_eV": 1.96, "least_direct_gap_at": "near k = (0.5, 0.37, −0.5)", "sizes_of_the_largest_moments_within_atomic_spheres_μB": {"V": 0.67}}, "structure": {"cell": {"a": 5.501, "b": 9.693, "c": 14.1, "beta": 91.37}, "sites": [["V", "2a", -0.0168, 0, 0.2468], ["V", "2a", 0.2224, 0.7123, 0.6023], ["V", "2a", 0.1756, 0.7358, 0.1087], ["V", "2a", 0.3381, 0.2276, 0.7513], ["V", "2a", 0.2356, 0.402, 0.0403], ["V", "2a", 0.2462, 0.0196, 0.4633], ["V", "2a", 0.1997, 0.6778, 0.3888], ["V", "2a", 0.314, 0.7037, 0.8965], ["V", "2a", 0.4993, 0.9283, 0.7411], ["O", "2a", -0.0241, 0.7617, 0.3314], ["O", "2a", 0.0491, 0.1562, 0.8437], ["O", "2a", 0.0096, 0.7902, 0.6512], ["O", "2a", 0.0236, 0.6123, 0.4964], ["O", "2a", 0.0369, 0.6305, 0.831], ["O", "2a", 0.0277, 0.8134, 0.9964], ["O", "2a", 0.2334, 0.5563, 0.6611], ["O", "2a", 0.1891, 0.8822, 0.1703], ["O", "2a", 0.229, 0.0261, 0.3441], ["O", "2a", 0.2461, 0.5778, 0.0044], ["O", "2a", 0.2713, 0.3849, 0.7966], ["O", "2a", 0.2497, 0.843, 0.4918], ["O", "2a", 0.2453, 0.4039, 0.1583], ["O", "2a", 0.2945, 0.0405, 0.6971], ["O", "2a", 0.2398, 0.5357, 0.3262], ["O", "2a", 0.303, 0.8588, 0.8301], ["O", "2a", 0.5048, 0.6029, 0.5006], ["O", "2a", 0.5152, 0.8105, 0.9926], ["O", "2a", 0.496, 0.7979, 0.6635], ["O", "2a", 0.5303, 0.2659, 0.6606], ["O", "2a", 0.4594, 0.6566, 0.1664], ["O", "2a", 0.4771, 0.1211, 0.1503]], "relaxed_in": "r²SCAN+U (U = 1 eV on V)", "starting_structure": "a calculated one from the Materials Project"}, "ground_state": {"method": "r²SCAN+U", "program": "dft", "energy_above_hull_meV_per_atom": 80, "band_gap_eV": 0.77, "magnetic_order": "ferromagnetic", "kind_of_order_is_decided_in_this_method": false}, "notes_on_the_results": {"notes": ["Both edges belong to the majority spin.", "The remaining notes are on the crystal's structure and ground state.", "The crystal's relaxation moved far from the starting structure.", "Started from a learned potential's guess instead, DFT relaxes the crystal into another form, with space group P2_1/c and 15.01 Å³ per atom, which is 32 meV per atom lower, and which the energy above the hull doesn't count.", "The magnetic order is undecided, since the lowest states are too close to rank with confidence."]}, "run_times": {"this_property": ["HSE06 single point with band energies (62 atoms, 8 k-points, bands at 6 k-points, spin-polarised): 6.3 min on 32 vCPUs (Intel Xeon)."]}}